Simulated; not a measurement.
{"material": "amorphous SiO₂/largely crystalline HfO₂ with an oxide layer of 75% Mg and 25% Ca", "family": "dipole layers between amorphous silica and largely crystalline hafnia", "design": {"dopant": "Mg", "codopant": "Ca", "share": 25}, "added_cations_1e14_per_cm2": {"Ca": 1.81, "Mg": 5.44}, "method": "Learned potentials made this structure. NEP89 quenched the two films, and PET-MAD relaxed them, and then, with every mass set to 25 u, melted the middle of the stack at 5000 K, held it at 3200 K for 4.5 ps, cooled it to 1400 K in 9 ps and then to 100 K, and relaxed it. r²SCAN at 500 eV (PAW, Γ point, dipole correction) then relaxed it for up to 12 steps, towards 0.12 eV/Å. Atoms tagged 0 stayed where the potentials put them, and those tagged 2 moved as one body. The undoped stacks' and crystalline oxides' values were calculated beforehand in the DFT code, with the same PAW files. A threshold shift is the vacuum step of a blank, which is the same stack with a layer of HfO₂, less this stack's.", "check_against_measurements": "This method missed its check: for six elements, differences between mean shifts were 0.32 V off, where 0.25 was allowed and predicting no change gives 0.44. That supports a large change's direction, and not its size. The other quantities are unchecked. No measured shift was compared for Ca.", "limits": "There is no silicon channel, gate metal or fixed charge, and the layer was put at the interface by hand. The potentials have no explicit long-range electrostatics. PET-MAD's energies favour large dipoles more than r²SCAN's do, so it probably exaggerates differences between layers. The slab's free faces can set its gap. The melt's height is fixed by an assumed volume for each oxide, which the added thickness mostly repeats.", "note": "This is one small glass. Its step scatters from glass to glass by 0.6 to 1.2 V, depending on the layer, so only the mean of many is a prediction. A state's shares are as the DFT code divides it among the atoms, and another division would give other shares.", "zero_of_the_shifts": "The blank only adds HfO₂ to HfO₂, which should shift nothing, yet its vacuum step lies 0.26 ± 0.05 V from that of the stack with no layer, for an unknown cause. So the zero of these shifts is unsure by about that much, and those from the blank were mostly more negative than the measured ones.", "threshold_shift_of_all_cells_V": {"mean": -0.391, "standard_error": 0.074, "cells": 128, "mean_from_the_stack_with_no_layer": -0.126}, "r2SCAN": {"vacuum_step_hafnia_less_silica_eV": -0.931, "slab_gap_eV": 3.901, "highest_filled_state_shares": {"O": 0.94, "Si": 0.04, "Hf": 0.0, "Mg": 0.02, "Ca": 0.0}, "lowest_empty_state_shares": {"O": 0.44, "Si": 0.0, "Hf": 0.54, "Mg": 0.02, "Ca": 0.0}, "threshold_shift_V": 0.477, "largest_force_left_eV_per_angstrom": 0.091, "dopants": {"Ca": {"effective_coordination_number": 4.07, "oxygen_bond_angstrom": 2.313, "share_of_its_oxygens_on_Si": 0.5, "share_of_its_oxygens_on_Hf": 0.75}, "Mg": {"effective_coordination_number": 4.54, "oxygen_bond_angstrom": 2.029, "share_of_its_oxygens_on_Si": 0.32, "share_of_its_oxygens_on_Hf": 0.86}}, "Si_O_Si_bridges": 42, "oxygens_on_one_Si": 12, "O_O_bonds": 0}, "structure_from_the_learned_potentials": {"cell_angstrom": [10.5, 10.5, 28.0], "elements": "O O Si Si Si O O O Si O O Si O O Si O Si O Si Si O O O O O Si O Si O O O O Si O Si Si O O Si O O O O Si O O O O O O Si O O Si O O O O O O Si O Si O Si Si O O O Si Si O O O O O O O Hf O O Hf O Hf O Hf Hf O Hf O Hf Hf O O Hf O O O Hf O O O O O O Hf O O Hf O O Hf O O Hf O Hf O Hf O Hf Hf Hf O Hf O Hf O O O Hf O O O O O O O O O Hf O O Hf Mg Mg O O O Mg Ca Mg Mg O O Mg O Ca O O", "tags": "1110001110011001101110100001111000000010001001111010111100111110101110002211112111212211122112112221222112211121111121111221221112121211221111121111111111111111", "positions_angstrom": [[6.062, 5.449, 12.557], [9.797, 1.295, 9.941], [9.974, 5.607, 9.881], [5.177, 0.056, 6.739], [10.236, 8.836, 7.125], [8.065, 0.122, 8.438], [4.376, 0.482, 12.992], [1.534, 10.169, 10.059], [5.755, 1.2, 12.522], [1.141, 4.42, 7.518], [4.697, 5.555, 5.558], [0.318, 6.804, 12.555], [9.964, 3.975, 9.784], [2.021, 5.082, 5.154], [1.091, 3.98, 5.952], [1.771, 6.214, 12.928], [0.662, 10.472, 13.873], [6.965, 6.523, 6.702], [9.212, 10.282, 9.539], [4.823, 5.044, 9.36], [0.937, 6.153, 9.299], [5.476, 10.496, 8.302], [8.702, 6.451, 9.219], [4.266, 1.364, 6.34], [8.49, 2.088, 6.709], [3.159, 6.142, 5.684], [2.283, 10.496, 5.368], [5.182, 0.144, 9.868], [9.984, 5.843, 11.511], [1.606, 2.365, 10.142], [4.821, 6.58, 9.976], [9.384, 10.019, 6.329], [2.674, 8.983, 5.882], [4.204, 9.258, 6.459], [2.622, 1.268, 6.352], [8.585, 3.684, 6.365], [8.774, 4.814, 7.546], [2.877, 6.382, 7.271], [2.249, 1.016, 9.518], [6.706, 0.15, 6.132], [2.934, 7.616, 5.0], [1.292, 8.655, 6.714], [5.214, 9.112, 10.383], [8.154, 0.487, 6.86], [1.854, 2.555, 5.774], [8.629, 9.591, 10.8], [3.23, 4.724, 9.217], [1.438, 9.308, 14.75], [5.604, 4.102, 10.407], [9.471, 7.399, 6.932], [6.288, 3.999, 11.885], [7.084, 4.106, 5.774], [7.522, 7.801, 13.046], [0.017, 2.623, 10.508], [6.104, 0.95, 10.926], [2.87, 8.222, 11.075], [10.009, 3.853, 5.519], [5.543, 4.683, 7.922], [1.692, 10.333, 12.558], [7.842, 3.702, 12.044], [6.151, 6.928, 13.172], [6.05, 6.839, 14.774], [1.626, 9.223, 11.343], [2.164, 1.002, 7.912], [4.424, 7.846, 10.916], [2.068, 5.464, 8.334], [0.038, 2.913, 12.125], [3.774, 0.927, 10.003], [5.462, 2.825, 12.68], [8.352, 6.4, 7.564], [6.032, 5.204, 6.448], [10.206, 9.215, 8.705], [9.407, 3.233, 21.355], [1.901, 10.094, 20.736], [9.706, 3.095, 17.372], [0.914, 5.239, 17.351], [3.992, 8.979, 15.454], [2.048, 7.329, 16.925], [3.344, 8.494, 21.185], [1.385, 1.3, 14.567], [7.316, 1.868, 16.681], [9.307, 3.855, 13.431], [9.986, 8.578, 23.0], [5.656, 3.484, 19.618], [1.932, 1.499, 22.661], [3.113, 1.457, 20.998], [3.283, 0.105, 14.569], [5.063, 5.521, 20.075], [8.613, 8.815, 17.547], [4.161, 3.276, 21.151], [8.719, 1.315, 21.151], [0.664, 10.485, 19.045], [10.007, 10.486, 17.258], [6.843, 4.65, 21.896], [5.968, 10.374, 20.002], [7.113, 4.3, 18.459], [9.798, 6.928, 21.114], [7.245, 7.64, 22.926], [5.969, 6.514, 21.975], [1.948, 3.022, 17.076], [9.912, 10.069, 20.86], [1.537, 3.45, 20.862], [2.013, 8.545, 22.815], [4.413, 3.568, 17.924], [8.961, 2.521, 14.779], [0.658, 6.82, 22.575], [1.755, 6.709, 20.876], [2.004, 1.657, 19.222], [5.924, 7.062, 18.864], [2.42, 5.017, 19.173], [1.924, 4.925, 22.884], [3.424, 1.754, 17.631], [9.593, 10.385, 13.782], [4.834, 7.629, 12.501], [7.955, 3.72, 16.718], [4.664, 1.355, 19.266], [8.752, 5.137, 21.116], [9.766, 7.549, 16.337], [0.72, 3.554, 18.806], [2.876, 8.044, 19.29], [1.062, 6.706, 18.865], [3.056, 5.07, 21.176], [0.544, 3.282, 22.556], [9.933, 1.62, 19.452], [8.414, 8.437, 21.521], [9.928, 1.317, 22.843], [3.634, 8.569, 17.41], [10.104, 5.111, 19.484], [6.975, 1.93, 20.185], [7.412, 10.23, 21.519], [3.095, 5.044, 17.089], [9.948, 5.108, 22.896], [7.404, 7.219, 17.559], [5.429, 8.285, 20.738], [7.46, 6.846, 20.403], [0.032, 8.474, 18.692], [3.974, 6.661, 22.236], [4.34, 10.418, 21.423], [5.33, 9.068, 18.413], [7.869, 9.246, 15.739], [8.089, 7.29, 15.044], [7.755, 10.075, 18.896], [4.059, 1.306, 15.854], [0.72, 10.167, 22.449], [0.385, 2.617, 15.731], [8.17, 9.681, 12.566], [4.495, 6.582, 17.502], [0.421, 8.259, 11.816], [9.881, 6.805, 13.89], [0.773, 8.88, 16.495], [3.335, 7.092, 14.365], [8.588, 1.268, 18.026], [0.087, 5.845, 15.634], [6.978, 0.591, 13.358], [2.3, 10.185, 17.575], [8.01, 0.755, 15.017], [3.229, 5.019, 15.167], [2.256, 4.019, 13.357], [0.468, 4.227, 14.569], [8.385, 5.184, 15.317]]}, "structure_after_r2SCAN": {"cell_angstrom": [10.5, 10.5, 28.0], "elements": "O O Si Si Si O O O Si O O Si O O Si O Si O Si Si O O O O O Si O Si O O O O Si O Si Si O O Si O O O O Si O O O O O O Si O O Si O O O O O O Si O Si O Si Si O O O Si Si O O O O O O O Hf O O Hf O Hf O Hf Hf O Hf O Hf Hf O O Hf O O O Hf O O O O O O Hf O O Hf O O Hf O O Hf O Hf O Hf O Hf Hf Hf O Hf O Hf O O O Hf O O O O O O O O O Hf O O Hf Mg Mg O O O Mg Ca Mg Mg O O Mg O Ca O O", "tags": "1110001110011001101110100001111000000010001001111010111100111110101110002211112111212211122112112221222112211121111121111221221112121211221111121111111111111111", "positions_angstrom": [[5.939, 5.294, 12.56], [9.82, 1.239, 9.944], [9.964, 5.549, 9.835], [5.177, 0.056, 6.739], [10.236, 8.836, 7.125], [8.065, 0.122, 8.438], [4.479, 0.29, 12.922], [1.62, 10.052, 10.005], [5.858, 1.035, 12.502], [1.141, 4.42, 7.518], [4.697, 5.555, 5.558], [0.357, 6.653, 12.48], [9.996, 3.913, 9.726], [2.021, 5.082, 5.154], [1.091, 3.98, 5.952], [1.803, 6.021, 12.808], [0.769, 10.214, 13.834], [6.965, 6.523, 6.702], [9.201, 10.252, 9.54], [4.836, 4.973, 9.373], [0.922, 6.142, 9.284], [5.476, 10.496, 8.302], [8.692, 6.428, 9.214], [4.266, 1.364, 6.34], [8.49, 2.088, 6.709], [3.159, 6.142, 5.684], [2.283, 10.496, 5.368], [5.201, 0.094, 9.868], [9.966, 5.75, 11.456], [1.631, 2.286, 10.153], [4.913, 6.496, 9.991], [9.384, 10.019, 6.329], [2.674, 8.983, 5.882], [4.204, 9.258, 6.459], [2.622, 1.268, 6.352], [8.585, 3.684, 6.365], [8.774, 4.814, 7.546], [2.877, 6.382, 7.271], [2.285, 0.948, 9.517], [6.706, 0.15, 6.132], [2.934, 7.616, 5.0], [1.292, 8.655, 6.714], [5.217, 9.049, 10.341], [8.154, 0.487, 6.86], [1.854, 2.555, 5.774], [8.627, 9.525, 10.781], [3.228, 4.722, 9.22], [1.563, 9.013, 14.642], [5.57, 3.966, 10.405], [9.471, 7.399, 6.932], [6.287, 3.87, 11.878], [7.084, 4.106, 5.774], [7.605, 7.561, 12.998], [0.041, 2.575, 10.48], [6.178, 0.857, 10.899], [2.918, 8.062, 11.039], [10.009, 3.853, 5.519], [5.543, 4.683, 7.922], [1.773, 10.167, 12.501], [7.862, 3.675, 12.039], [6.194, 6.765, 13.159], [6.149, 6.646, 14.761], [1.68, 9.078, 11.273], [2.164, 1.002, 7.912], [4.493, 7.762, 10.914], [2.068, 5.464, 8.334], [0.07, 2.858, 12.088], [3.805, 0.896, 10.025], [5.558, 2.652, 12.697], [8.352, 6.4, 7.564], [6.032, 5.204, 6.448], [10.206, 9.215, 8.705], [9.606, 2.924, 21.253], [2.1, 9.785, 20.634], [9.861, 2.816, 17.293], [1.08, 4.953, 17.258], [4.126, 8.729, 15.347], [2.252, 7.024, 16.796], [3.543, 8.185, 21.082], [1.488, 1.018, 14.561], [7.468, 1.562, 16.662], [9.319, 3.718, 13.451], [10.184, 8.268, 22.897], [5.846, 3.171, 19.524], [2.131, 1.19, 22.559], [3.312, 1.148, 20.896], [3.407, -0.142, 14.492], [5.256, 5.218, 19.99], [8.812, 8.526, 17.484], [4.36, 2.967, 21.048], [8.917, 1.006, 21.048], [0.871, 10.185, 18.951], [10.194, 10.195, 17.178], [7.041, 4.341, 21.793], [6.165, 10.068, 19.904], [7.302, 4.025, 18.388], [9.997, 6.618, 21.011], [7.443, 7.332, 22.824], [6.168, 6.205, 21.872], [2.124, 2.734, 16.982], [10.111, 9.76, 20.757], [1.735, 3.14, 20.759], [2.212, 8.236, 22.712], [4.598, 3.285, 17.816], [9.009, 2.309, 14.731], [0.857, 6.511, 22.472], [1.954, 6.4, 20.774], [2.213, 1.358, 19.12], [6.11, 6.747, 18.764], [2.615, 4.719, 19.056], [2.123, 4.616, 22.782], [3.621, 1.492, 17.537], [9.699, 10.146, 13.756], [4.916, 7.56, 12.498], [8.103, 3.413, 16.634], [4.866, 1.058, 19.163], [8.95, 4.828, 21.013], [9.936, 7.274, 16.279], [0.911, 3.25, 18.714], [3.087, 7.737, 19.185], [1.25, 6.396, 18.779], [3.254, 4.761, 21.073], [0.743, 2.973, 22.453], [10.154, 1.327, 19.363], [8.613, 8.128, 21.419], [10.126, 1.008, 22.74], [3.841, 8.27, 17.301], [10.314, 4.802, 19.402], [7.178, 1.635, 20.081], [7.61, 9.922, 21.416], [3.261, 4.764, 16.963], [10.147, 4.799, 22.794], [7.583, 6.932, 17.443], [5.627, 7.976, 20.635], [7.66, 6.543, 20.296], [0.249, 8.178, 18.605], [4.172, 6.352, 22.134], [4.538, 10.109, 21.32], [5.535, 8.77, 18.304], [8.028, 8.992, 15.696], [8.187, 7.046, 15.01], [7.976, 9.783, 18.844], [4.217, 1.052, 15.748], [0.918, 9.858, 22.346], [0.535, 2.385, 15.651], [8.254, 9.445, 12.558], [4.682, 6.276, 17.409], [0.469, 8.124, 11.765], [9.967, 6.607, 13.845], [0.971, 8.592, 16.425], [3.327, 6.876, 14.277], [8.796, 0.979, 17.956], [0.24, 5.607, 15.574], [7.074, 0.392, 13.322], [2.49, 9.868, 17.481], [8.11, 0.492, 14.983], [3.307, 4.774, 15.035], [2.267, 3.818, 13.188], [0.551, 4.0, 14.508], [8.491, 4.914, 15.232]]}, "run_times": ["melt and quench of 2 cells with the learned potential PET-MAD, 64 runs (160 atoms): 2,763 to 6,867 s each on 4 vCPUs (AMD EPYC).", "r²SCAN relaxation, 128 runs (160 atoms): 96 to 1,149 s each on 16 vCPUs (AMD EPYC, Intel Xeon).", "HSE06 single point, 4 runs (160 atoms): 396 to 776 s each on 16 vCPUs (AMD EPYC, Intel Xeon)."]}